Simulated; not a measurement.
{"material": "amorphous SiO₂/largely crystalline HfO₂ with an oxide layer of 75% Ti and 25% Tc", "family": "dipole layers between amorphous silica and largely crystalline hafnia", "design": {"dopant": "Tc", "codopant": "Ti", "share": 75}, "added_cations_1e14_per_cm2": {"Tc": 1.81, "Ti": 5.44}, "method": "Learned potentials made this structure. NEP89 quenched the two films, and PET-MAD relaxed them, and then, with every mass set to 25 u, melted the middle of the stack at 5000 K, held it at 3200 K for 4.5 ps, cooled it to 1400 K in 9 ps and then to 100 K, and relaxed it. r²SCAN at 500 eV (PAW, Γ point, dipole correction) then relaxed it for up to 12 steps, towards 0.12 eV/Å. Atoms tagged 0 stayed where the potentials put them, and those tagged 2 moved as one body. The undoped stacks' and crystalline oxides' values were calculated beforehand in the DFT code, with the same PAW files. A threshold shift is the vacuum step of a blank, which is the same stack with a layer of HfO₂, less this stack's. In trials with Tc alone, no chain of bonds joined the silica to the hafnia in 8 of 11 cells. The shift of such a cell is that of two separate faces with the oxide between them, and not of a bonded gate stack.", "check_against_measurements": "This method missed its check: for six elements, differences between mean shifts were 0.32 V off, where 0.25 was allowed and predicting no change gives 0.44. That supports a large change's direction, and not its size. The other quantities are unchecked. No measured shift was compared for Tc. Measured with Ti alone, in other stacks: about +0.25 V for 1 nm of its oxide (Maeng et al., Applied Physics Letters 96, 082905, 2010).", "limits": "There is no silicon channel, gate metal or fixed charge, and the layer was put at the interface by hand. The potentials have no explicit long-range electrostatics. PET-MAD's energies favour large dipoles more than r²SCAN's do, so it probably exaggerates differences between layers. The slab's free faces can set its gap. The melt's height is fixed by an assumed volume for each oxide, which the added thickness mostly repeats.", "note": "This is one small glass. Its step scatters from glass to glass by 0.6 to 1.2 V, depending on the layer, so only the mean of many is a prediction. A state's shares are as the DFT code divides it among the atoms, and another division would give other shares.", "zero_of_the_shifts": "The blank only adds HfO₂ to HfO₂, which should shift nothing, yet its vacuum step lies 0.26 ± 0.05 V from that of the stack with no layer, for an unknown cause. So the zero of these shifts is unsure by about that much, and those from the blank were mostly more negative than the measured ones.", "threshold_shift_of_all_cells_V": {"mean": -0.349, "standard_error": 0.079, "cells": 114, "mean_from_the_stack_with_no_layer": -0.101}, "r2SCAN": {"vacuum_step_hafnia_less_silica_eV": 0.025, "slab_gap_eV": 0.282, "highest_filled_state_shares": {"Si": 0.0, "O": 0.96, "Hf": 0.04, "Ti": 0.0, "Tc": 0.0}, "lowest_empty_state_shares": {"Si": 0.01, "O": 0.47, "Hf": 0.01, "Ti": 0.01, "Tc": 0.5}, "threshold_shift_V": -1.421, "largest_force_left_eV_per_angstrom": 0.043, "dopants": {"Tc": {"effective_coordination_number": 4.0, "oxygen_bond_angstrom": 1.731, "share_of_its_oxygens_on_Si": 0.12, "share_of_its_oxygens_on_Hf": 0.5}, "Ti": {"effective_coordination_number": 4.83, "oxygen_bond_angstrom": 1.903, "share_of_its_oxygens_on_Si": 0.05, "share_of_its_oxygens_on_Hf": 0.84}}, "Si_O_Si_bridges": 47, "oxygens_on_one_Si": 2, "O_O_bonds": 0}, "structure_from_the_learned_potentials": {"cell_angstrom": [10.5, 10.5, 30.0], "elements": "Si O O Si O O O O O O O O O O Si O O O O Si O Si O Si O O O Si O O Si O Si Si O O O O O Si O O Si Si Si Si Si O O O O O O Si Si O O O Si Si Si Si O O O O O O Si Si O O O O Hf O O Hf Hf O O Hf O O O O O Hf Hf O O Hf Hf O O Hf O O O O O Hf O O O Hf Hf Hf O O Hf O O O Hf O O O O O O O O Hf O Hf Hf Hf Hf O O O O O O O O Hf Hf Hf Hf O O O O Ti Ti Ti O O O Tc O O O O O O O O Ti Tc O Ti O O O O O O Ti", "tags": "100111110011010010000000101011011001100100010100000110010011110011111001221221222221111112221121211121212221121212221122112211212111221212221111111111111111111111111111111", "positions_angstrom": [[5.402, 5.124, 10.015], [6.033, 1.217, 6.421], [3.886, 8.082, 8.737], [2.986, 3.291, 11.132], [1.3, 0.925, 12.199], [0.566, 6.375, 11.961], [10.274, 0.297, 10.011], [8.231, 1.384, 16.871], [4.447, 2.524, 8.147], [1.002, 2.716, 5.384], [3.415, 2.596, 12.546], [7.641, 2.151, 11.345], [8.086, 0.843, 8.107], [1.347, 7.81, 9.778], [3.244, 1.565, 8.677], [6.092, 9.52, 7.953], [1.585, 4.029, 11.459], [9.304, 9.105, 8.156], [6.905, 5.936, 6.149], [1.547, 9.244, 5.988], [5.449, 5.414, 8.4], [9.769, 4.477, 8.617], [0.288, 3.91, 7.516], [2.596, 6.413, 6.111], [6.476, 0.122, 12.514], [10.462, 9.365, 5.709], [7.857, 10.126, 10.343], [6.982, 0.121, 7.123], [4.305, 6.571, 16.237], [4.137, 4.204, 10.481], [2.14, 1.703, 5.999], [0.153, 5.268, 9.689], [4.317, 7.13, 12.123], [4.805, 9.402, 8.924], [7.857, 9.764, 6.055], [6.815, 4.491, 10.529], [2.861, 7.728, 11.784], [8.753, 5.523, 7.926], [1.642, 5.239, 5.513], [2.687, 1.172, 12.996], [5.622, 3.816, 6.248], [9.032, 7.354, 6.092], [8.516, 5.862, 6.362], [7.784, 0.567, 11.679], [4.952, 2.414, 6.597], [0.084, 0.025, 11.627], [9.152, 8.893, 6.52], [4.192, 6.049, 6.091], [2.104, 0.169, 5.447], [2.278, 7.878, 5.406], [9.487, 4.816, 5.501], [2.767, 2.031, 10.128], [0.488, 8.986, 11.913], [5.515, 5.344, 6.764], [2.284, 7.912, 8.488], [5.11, 9.61, 10.499], [2.138, 6.531, 7.666], [2.01, 1.713, 7.635], [8.936, 10.359, 9.137], [1.299, 7.71, 11.382], [0.264, 4.944, 11.257], [8.135, 3.564, 10.752], [3.814, 0.082, 8.515], [1.738, 9.137, 7.591], [8.874, 3.328, 9.321], [9.208, 0.354, 12.436], [5.119, 6.481, 10.884], [3.787, 0.032, 12.662], [5.131, 9.818, 12.108], [0.465, 4.179, 5.926], [3.65, 2.209, 5.649], [2.438, 1.49, 14.561], [7.324, 10.034, 24.55], [2.076, 3.023, 24.567], [5.847, 8.351, 20.191], [2.076, 10.027, 24.555], [4.519, 6.52, 24.616], [8.354, 6.805, 18.306], [5.948, 3.023, 23.076], [9.763, 3.026, 24.613], [7.323, 3.03, 24.543], [0.703, 10.028, 23.083], [9.765, 6.53, 24.607], [2.087, 4.819, 15.353], [7.991, 5.378, 19.851], [0.762, 10.01, 20.807], [1.994, 1.789, 19.022], [2.351, 5.11, 20.54], [8.45, 10.13, 17.907], [2.076, 6.53, 24.566], [4.519, 3.018, 24.611], [0.705, 3.029, 23.092], [9.591, 4.474, 20.602], [8.696, 0.266, 19.782], [10.088, 4.777, 22.798], [1.313, 1.043, 16.71], [2.112, 8.275, 22.603], [9.997, 4.046, 18.594], [7.329, 8.491, 18.934], [5.164, 3.866, 17.832], [7.36, 8.277, 22.598], [5.986, 4.718, 19.701], [10.087, 8.279, 22.792], [7.081, 3.294, 16.088], [2.115, 4.78, 22.61], [8.618, 8.278, 24.18], [3.368, 1.27, 24.188], [7.258, 1.485, 20.521], [2.131, 4.565, 18.556], [7.362, 4.785, 22.594], [0.193, 1.289, 20.063], [4.519, 10.02, 24.614], [0.516, 6.072, 20.955], [9.765, 10.028, 24.606], [8.615, 1.278, 24.177], [7.359, 1.278, 22.592], [7.355, 2.776, 18.696], [6.137, 10.197, 20.94], [10.087, 1.281, 22.793], [4.832, 1.271, 22.792], [6.252, 6.191, 18.167], [9.65, 7.546, 14.593], [4.837, 4.774, 22.801], [3.368, 8.27, 24.189], [6.196, 3.116, 20.987], [0.479, 8.188, 16.3], [8.615, 4.777, 24.18], [1.073, 8.093, 19.941], [5.95, 10.024, 23.081], [0.868, 3.281, 20.921], [9.774, 7.502, 19.429], [3.0, 10.486, 16.986], [2.112, 1.282, 22.604], [4.836, 8.271, 22.798], [4.752, 1.511, 18.657], [7.325, 6.529, 24.559], [6.364, 10.48, 17.47], [0.706, 6.528, 23.089], [5.954, 6.524, 23.086], [3.371, 4.771, 24.194], [6.162, 5.091, 16.46], [1.35, 8.461, 18.036], [4.393, 8.966, 19.045], [5.689, 6.435, 20.867], [9.344, 4.23, 11.659], [3.76, 2.732, 15.307], [0.859, 4.483, 17.245], [8.738, 3.264, 17.197], [4.628, 4.342, 15.101], [9.063, 8.411, 17.014], [2.706, 2.794, 16.799], [3.252, 6.044, 14.997], [10.419, 0.624, 18.123], [3.963, 6.031, 13.295], [3.978, 3.965, 20.12], [5.023, 1.66, 15.832], [0.331, 6.104, 16.87], [0.548, 10.065, 15.683], [8.246, 5.147, 16.995], [9.016, 2.555, 20.779], [3.391, 2.904, 18.666], [8.402, 6.46, 14.062], [2.746, 6.942, 20.142], [6.323, 1.959, 17.223], [6.9, 6.521, 15.017], [2.136, 7.403, 14.974], [10.474, 2.958, 16.419], [9.0, 4.896, 14.16], [5.184, 8.33, 12.76], [8.026, 6.813, 12.46], [4.494, 10.33, 17.907]]}, "structure_after_r2SCAN": {"cell_angstrom": [10.5, 10.5, 30.0], "elements": "Si O O Si O O O O O O O O O O Si O O O O Si O Si O Si O O O Si O O Si O Si Si O O O O O Si O O Si Si Si Si Si O O O O O O Si Si O O O Si Si Si Si O O O O O O Si Si O O O O Hf O O Hf Hf O O Hf O O O O O Hf Hf O O Hf Hf O O Hf O O O O O Hf O O O Hf Hf Hf O O Hf O O O Hf O O O O O O O O Hf O Hf Hf Hf Hf O O O O O O O O Hf Hf Hf Hf O O O O Ti Ti Ti O O O Tc O O O O O O O O Ti Tc O Ti O O O O O O Ti", "tags": "100111110011010010000000101011011001100100010100000110010011110011111001221221222221111112221121211121212221121212221122112211212111221212221111111111111111111111111111111", "positions_angstrom": [[5.418, 5.108, 10.013], [6.033, 1.217, 6.421], [3.886, 8.082, 8.737], [2.996, 3.279, 11.128], [1.329, 0.934, 12.256], [0.55, 6.365, 11.961], [10.304, 0.282, 10.024], [8.588, 1.098, 16.974], [4.447, 2.524, 8.147], [1.002, 2.716, 5.384], [3.434, 2.577, 12.527], [7.671, 2.13, 11.336], [8.086, 0.843, 8.107], [1.42, 7.801, 9.822], [3.244, 1.565, 8.677], [6.092, 9.52, 7.953], [1.606, 4.036, 11.451], [9.304, 9.105, 8.156], [6.905, 5.936, 6.149], [1.547, 9.244, 5.988], [5.449, 5.414, 8.4], [9.769, 4.477, 8.617], [0.288, 3.91, 7.516], [2.596, 6.413, 6.111], [6.508, 0.107, 12.507], [10.462, 9.365, 5.709], [7.889, 10.119, 10.346], [6.982, 0.121, 7.123], [4.62, 6.224, 16.392], [4.148, 4.192, 10.475], [2.14, 1.703, 5.999], [0.157, 5.264, 9.685], [4.395, 7.062, 12.167], [4.805, 9.402, 8.924], [7.857, 9.764, 6.055], [6.825, 4.46, 10.512], [2.889, 7.566, 11.904], [8.753, 5.523, 7.926], [1.642, 5.239, 5.513], [2.757, 1.142, 13.002], [5.622, 3.816, 6.248], [9.032, 7.354, 6.092], [8.516, 5.862, 6.362], [7.824, 0.553, 11.686], [4.952, 2.414, 6.597], [0.136, 0.018, 11.645], [9.152, 8.893, 6.52], [4.192, 6.049, 6.091], [2.104, 0.169, 5.447], [2.278, 7.878, 5.406], [9.487, 4.816, 5.501], [2.757, 2.028, 10.12], [0.584, 8.99, 11.933], [5.515, 5.344, 6.764], [2.284, 7.912, 8.488], [5.165, 9.582, 10.48], [2.138, 6.531, 7.666], [2.01, 1.713, 7.635], [8.957, 10.364, 9.14], [1.35, 7.676, 11.425], [0.271, 4.934, 11.252], [8.151, 3.544, 10.743], [3.814, 0.082, 8.515], [1.738, 9.137, 7.591], [8.886, 3.314, 9.308], [9.248, 0.334, 12.438], [5.156, 6.468, 10.875], [3.817, -0.001, 12.564], [5.179, 9.785, 12.084], [0.465, 4.179, 5.926], [3.65, 2.209, 5.649], [2.699, 1.344, 14.6], [7.766, 9.693, 24.643], [2.518, 2.682, 24.661], [6.174, 8.029, 20.314], [2.518, 9.686, 24.649], [4.962, 6.179, 24.71], [8.701, 6.499, 18.458], [6.39, 2.682, 23.169], [10.206, 2.686, 24.707], [7.766, 2.689, 24.637], [1.145, 9.687, 23.177], [10.207, 6.189, 24.701], [2.478, 4.548, 15.377], [8.377, 5.047, 19.951], [1.156, 9.686, 20.888], [2.366, 1.466, 19.05], [2.745, 4.765, 20.635], [8.793, 9.814, 17.996], [2.518, 6.189, 24.659], [4.962, 2.677, 24.705], [1.148, 2.688, 23.186], [9.954, 4.152, 20.76], [9.056, -0.06, 19.848], [10.531, 4.437, 22.891], [1.688, 0.751, 16.809], [2.554, 7.934, 22.697], [10.365, 3.8, 18.688], [7.658, 8.174, 19.041], [5.511, 3.547, 17.874], [7.802, 7.936, 22.692], [6.37, 4.391, 19.8], [10.529, 7.938, 22.885], [7.457, 3.01, 16.155], [2.557, 4.439, 22.704], [9.06, 7.937, 24.274], [3.81, 0.929, 24.282], [7.646, 1.145, 20.644], [2.525, 4.24, 18.644], [7.804, 4.444, 22.688], [0.586, 0.956, 20.136], [4.961, 9.679, 24.707], [0.92, 5.736, 21.039], [10.207, 9.687, 24.7], [9.057, 0.937, 24.271], [7.801, 0.938, 22.685], [7.71, 2.512, 18.751], [6.532, 9.865, 21.03], [10.53, 0.94, 22.887], [5.274, 0.93, 22.886], [6.597, 5.858, 18.274], [9.966, 7.369, 14.678], [5.28, 4.433, 22.894], [3.81, 7.929, 24.283], [6.608, 2.785, 21.072], [0.85, 7.894, 16.472], [9.058, 4.437, 24.274], [1.458, 7.748, 20.089], [6.392, 9.683, 23.175], [1.255, 2.961, 20.994], [10.154, 7.186, 19.539], [3.409, 10.209, 17.018], [2.554, 0.942, 22.697], [5.278, 7.931, 22.892], [5.152, 1.198, 18.71], [7.767, 6.188, 24.653], [6.721, 10.162, 17.482], [1.148, 6.188, 23.182], [6.396, 6.183, 23.18], [3.813, 4.43, 24.287], [6.524, 4.796, 16.556], [1.734, 8.156, 18.178], [4.74, 8.674, 19.151], [6.101, 6.095, 20.964], [9.358, 4.208, 11.644], [4.109, 2.495, 15.362], [1.208, 4.16, 17.374], [9.082, 2.984, 17.307], [4.991, 4.125, 15.102], [9.444, 8.094, 17.139], [3.074, 2.535, 16.858], [3.627, 5.783, 15.074], [10.784, 0.298, 18.199], [4.268, 5.916, 13.346], [4.375, 3.615, 20.19], [5.377, 1.432, 15.854], [0.762, 5.793, 16.869], [0.972, 9.749, 15.787], [8.601, 4.868, 17.086], [9.411, 2.22, 20.838], [3.784, 2.596, 18.721], [8.7, 6.297, 14.188], [3.145, 6.595, 20.235], [6.706, 1.651, 17.272], [7.239, 6.328, 15.206], [2.545, 7.137, 15.09], [10.841, 2.655, 16.536], [9.315, 4.736, 14.208], [5.231, 8.308, 12.754], [8.212, 6.691, 12.625], [4.869, 10.009, 17.988]]}, "run_times": ["melt and quench of 2 cells with the learned potential PET-MAD, 64 runs (171 atoms): 2,274 to 5,690 s each on 4 vCPUs (AMD EPYC, Intel Xeon).", "r²SCAN relaxation, 128 runs (171 atoms): 137 to 883 s each on 16 vCPUs (AMD EPYC, Intel Xeon).", "HSE06 single point, 3 runs (171 atoms): 1,009 to 1,162 s each on 16 vCPUs (AMD EPYC)."]}